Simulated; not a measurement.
{"formula": "Ca3Zn2P4", "space_group": "C2/m", "property": "quasiparticle band gap", "method": {"name": "G₀W₀ from HSE06, without phonons or spin–orbit coupling", "program": "dft"}, "notes": ["The DFT code gives the quasiparticle levels, and our own scripts extrapolate them in plane waves and k-points and interpolate them onto a denser mesh of k-points.", "Coordinates of k are in the reciprocal axes of the conventional cell."], "caution": "Some of these results are doubtful; see the notes after them.", "structure": {"cell": {"a": 15.06, "b": 4.046, "c": 6.514, "beta": 112.95}, "sites": [["Ca", "2a", 0, 0, 0], ["Ca", "4i", 0.1421, 0, 0.571], ["Zn", "4i", 0.3286, 0, 0.0287], ["P", "4i", 0.207, 0, 0.198], ["P", "4i", 0.4933, 0, 0.3223]], "relaxed_in": "r²SCAN", "starting_structure": "a calculated one, made by putting other elements into a structure from the Materials Project or the Crystallography Open Database and relaxing it with the learned potential PET-OMat"}, "values": {"band_gap_eV": 0.5, "gap_type": "indirect, but nearly direct", "valence_top_at": "zone-boundary point k = (1, 0, −0.5)", "conduction_bottom_at": "near k = (0.5, 0, −0.5)", "least_direct_gap_eV": 0.54, "least_direct_gap_at": "zone-boundary point k = (1, 0, −0.5)", "numerical_error_eV": 0.06, "quasiparticle_weight_at_valence_top": 0.76, "quasiparticle_weight_at_conduction_bottom": 0.77, "gap_between_the_same_states_in_HSE06_eV": 0.11, "gap_between_the_same_states_with_bare_exchange_eV": 4.9}, "ground_state": {"method": "r²SCAN", "program": "dft", "energy_above_hull_meV_per_atom": 27, "band_gap_eV": 0.0, "magnetic_order": "none"}, "notes_on_the_results": {"notes": ["At their nearest, the two edges' k-points lie 0.23 Å⁻¹ apart.", "On 288 k-points, with the screening and the empty bands cut off at 100 eV, G₀W₀'s gap is an unconverged 0.43 eV. Extrapolating the mesh, from 72 and 288 points, changes that by +0.03 eV. Extrapolating the basis, by runs with harder PAW files and cutoffs of up to 260 eV on a coarser mesh, and by a remainder that is fitted to higher cutoffs in small cells, changes it by +0.05 eV. The numerical error is about ±0.06 eV, mostly from the basis.", "A gap as narrow as HSE06's screens too strongly, and one step of GW from it is unreliable.", "The remaining notes are on the crystal's structure and ground state.", "The ground state's bands, in r²SCAN, touch or overlap only slightly, and that functional can close a real gap."], "on_the_method": {"known_error": "We have no test from so narrow a gap in HSE06, and in our tests on six crystals whose gaps in r²SCAN are too narrow to start from, G₀W₀ from HSE06 without spin–orbit coupling was 0.1 to 0.5 eV wider than the measured gap."}}, "run_times": {"this_property": ["G₀W₀@HSE06 quasiparticle energies with their ground state, 5 runs (9 atoms): from 26 s (6 k-points, 491 bands, 105 eV screening cutoff) to 1.8 min (72 k-points, 452 bands, 100 eV screening cutoff) on 16 vCPUs (Intel Xeon), summing to 4.8 min.", "G₀W₀@HSE06 quasiparticle energies with their ground state (9 atoms, 6 k-points, 452 bands, 100 eV screening cutoff): 55 s on 4 vCPUs (Intel Xeon).", "G₀W₀@HSE06 quasiparticle energies with their ground state (9 atoms, 288 k-points, 452 bands, 100 eV screening cutoff): 4.6 min on 60 vCPUs (Intel Xeon).", "r²SCAN single point with band energies (9 atoms, 240 k-points, bands at 27 k-points): 22 s on 4 vCPUs (Intel Xeon).", "r²SCAN single point with band energies (9 atoms, 240 k-points, bands at 65 k-points): 11 s on 16 vCPUs (Intel Xeon).", "Together these used 6.0 vCPU-hours."]}}